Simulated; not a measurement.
{"formula": "K2InPuF8", "space_group": "I-4m2", "property": "band gap", "method": {"name": "HSE06, without phonons or spin–orbit coupling", "program": "dft", "known_error": "We have no test on such magnets, and in our tests on four magnetic dioxides of actinides HSE06 missed the measured gap by 0.3 eV on average."}, "notes": ["The least direct gap is taken within one spin.", "Spin–orbit coupling, which is left out, splits a partly filled f shell, and may change this gap markedly.", "Coordinates of k are in the reciprocal axes of the conventional cell.", "The remaining notes are on the crystal's structure and ground state.", "A partly filled 5f shell has several states in r²SCAN, and a calculation can end in one that is up to 0.1 eV per atom above the lowest, with another gap and another ranking of the magnetic orders.", "r²SCAN puts the filled 5f levels of plutonium too high and the empty ones too low, so the real gap may be much wider than r²SCAN's, as it was by 1.5 to 2 eV in our tests of three dioxides.", "r²SCAN can choose the wrong magnetic order, or give one to a crystal that really has none."], "caution": "The crystal's structure or ground state is in some doubt; see the notes after the results.", "structure": {"cell": {"a": 5.804, "c": 10.801}, "sites": [["K", "2a", 0, 0, 0], ["K", "2c", 0, 0.5, 0.25], ["In", "2b", 0, 0, 0.5], ["Pu", "2d", 0, 0.5, 0.75], ["F", "16j", 0.2082, 0.2355, 0.6203]], "relaxed_in": "r²SCAN", "starting_structure": "a calculated one from the Alexandria database"}, "values": {"band_gap_eV": 2.91, "gap_type": "between opposite spins", "valence_top_at": "zone-boundary point k = (0, 0, 1)", "conduction_bottom_at": "Γ", "least_direct_gap_eV": 2.94, "least_direct_gap_at": "Γ", "band_gap_with_spin_orbit_eV": null}, "ground_state": {"method": "r²SCAN", "program": "dft", "energy_above_hull_meV_per_atom": 68, "band_gap_eV": 1.01, "band_gap_with_spin_orbit_eV": 0.71, "magnetic_order": "ferromagnetic", "kind_of_order_is_decided_in_this_method": false}, "notes_on_the_results": {"notes": ["The valence top is in the majority spin, and the conduction bottom in the other.", "HSE06 with spin–orbit coupling isn't set up here for magnets. The change that the coupling makes in r²SCAN would leave a gap of 2.61 eV, but what it does to this partly filled shell there needn't hold in HSE06.", "The remaining notes are on the crystal's structure and ground state.", "The ground state's moments on plutonium are the spins alone, without the orbital moments that spin–orbit coupling brings. The real moments on plutonium, and their order, may be quite different, or they may vanish.", "The magnetic order is undecided, since the lowest states are too close to rank with confidence.", "A distortion to a lower symmetry strains the crystal by up to 1.4% and shifts atoms by up to 0.07 Å, which is averaged out in the structure that is given."]}, "run_times": {"this_property": ["HSE06 single point with band energies, 2 runs (12 atoms, 45 k-points, bands at 4 k-points, spin-polarised): 87 s to 1.8 min each on 16 vCPUs.", "PBEsol+U single point, 2 runs (12 atoms, 16 k-points, spin-polarised): 6 to 10 s each on 4 vCPUs (AMD EPYC).", "PBEsol+U search for the lowest filling of the orbitals (12 atoms, 16 k-points, spin-polarised, light settings): 23 s on 4 vCPUs (AMD EPYC).", "Together these used 55 vCPU-minutes."]}}